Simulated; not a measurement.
{"series": "on several surfaces: first AlMe₂Cl monomer dissociates at its bond to Cl; and in this step the two parts join again and leave", "what_changes": "the surface", "about": "These values are gathered from the members' own records, and the series may have further members that aren't given here. A pair of members is compared in the methods that have both. The methods disagree on it if two put it in opposite orders, each by more than any stated margin, and it's otherwise too close to tell if one is within that margin. Signs are counted likewise. A percentage is null where the mean size is within the margin. Agreement between methods doesn't show that they're right.", "quantities": [{"quantity": "the barrier from the lowest earlier minimum on the surface to the saddle, in eV", "methods_and_checks": [{"for": ["bare Al(111)", "bare Cu(111)", "bare Ir(111)", "bare Mo(110)", "bare Ta(110)", "bare W(110)"], "about": "Plane-wave PAW DFT on slabs in the DFT code, with no zero-point terms. A learned potential proposed the structures, r²SCAN+rVV10 converged them, and any other method is a single point on those. This sort of step hasn't been checked against measurements. Where 17 of our saddles' energies from the gas were set against experiments, mostly for small molecules on silicon and metals, r²SCAN+rVV10 was off by 0.38 eV on average (70% of their mean size), and too low in 16. On the same structures the error was 0.30 eV (55%) in rev-vdW-DF2, 0.28 eV (51%) in RPBE. RPBE has no dispersion term, so can put a state that dispersion binds, as it does a large adsorbed molecule, far too high. The methods' agreement is therefore also counted without it."}, {"for": ["bare Co(0001)", "bare Rh(111)"], "about": "Plane-wave PAW DFT on slabs in the DFT code, with no zero-point terms. A learned potential proposed the structures, r²SCAN+rVV10 converged them, and any other method is a single point on those. This sort of step hasn't been checked against measurements. Where 17 of our saddles' energies from the gas were set against experiments, mostly for small molecules on silicon and metals, r²SCAN+rVV10 was off by 0.38 eV on average (70% of their mean size), and too low in 16. On the same structures the error was 0.30 eV (55%) in rev-vdW-DF2, 0.28 eV (51%) in RPBE. The methods' agreement is therefore also counted without them."}], "members": [{"member": "bare Al(111)", "note": "A path with no barrier was found."}, {"member": "bare Co(0001)", "note": "No path was found."}, {"member": "bare Cu(111)", "note": "A path with no barrier was found."}, {"member": "bare Ir(111)", "r²SCAN+rVV10": 0.22, "rev-vdW-DF2": 0.14, "RPBE": 0.04}, {"member": "bare Mo(110)", "note": "Its own record lists a doubt. It counts from a metastable form of the surface, which other members may not.", "r²SCAN+rVV10": 0.48, "rev-vdW-DF2": 0.45, "RPBE": 0.4}, {"member": "bare Rh(111)", "note": "Its own record lists a doubt.", "r²SCAN+rVV10": 0.24, "rev-vdW-DF2": 0.26, "RPBE": 0.2}, {"member": "bare Ta(110)", "note": "The path rises with no saddle."}, {"member": "bare W(110)", "note": "Its own record lists a doubt. It counts from a metastable form of the surface, which other members may not.", "r²SCAN+rVV10": 0.45, "rev-vdW-DF2": 0.38, "RPBE": 0.35}], "agreement": {"margin": 0.03, "rev-vdW-DF2 against r²SCAN+rVV10": {"on_each_member's_sign": {"agree": 4, "disagree": 0}, "on_each_pair's_order": {"agree": 4, "disagree": 0, "too_close_to_tell": 2}, "mean_difference": -0.04, "mean_absolute_difference_as_percent_of_the_mean_size": 14.4, "mean_absolute_difference_in_changes_between_members_as_percent_of_their_mean_size": 34.3}, "RPBE against r²SCAN+rVV10": {"on_each_member's_sign": {"agree": 4, "disagree": 0}, "on_each_pair's_order": {"agree": 4, "disagree": 0, "too_close_to_tell": 2}, "mean_difference": -0.1, "mean_absolute_difference_as_percent_of_the_mean_size": 28.8, "mean_absolute_difference_in_changes_between_members_as_percent_of_their_mean_size": 44.4}}}, {"quantity": "the largest rise on the whole way from the reactants to the products, any desorption included, in eV", "methods_and_checks": [{"for": ["bare Al(111)", "bare Cu(111)", "bare Ir(111)", "bare Mo(110)", "bare Ta(110)", "bare W(110)"], "about": "Plane-wave PAW DFT on slabs in the DFT code, with no zero-point terms. A learned potential proposed the structures, r²SCAN+rVV10 converged them, and any other method is a single point on those. This sort of step hasn't been checked against measurements. Where 17 of our saddles' energies from the gas were set against experiments, mostly for small molecules on silicon and metals, r²SCAN+rVV10 was off by 0.38 eV on average (70% of their mean size), and too low in 16. On the same structures the error was 0.30 eV (55%) in rev-vdW-DF2, 0.28 eV (51%) in RPBE. RPBE has no dispersion term, so can put a state that dispersion binds, as it does a large adsorbed molecule, far too high. The methods' agreement is therefore also counted without it."}, {"for": ["bare Co(0001)", "bare Rh(111)"], "about": "Plane-wave PAW DFT on slabs in the DFT code, with no zero-point terms. A learned potential proposed the structures, r²SCAN+rVV10 converged them, and any other method is a single point on those. This sort of step hasn't been checked against measurements. Where 17 of our saddles' energies from the gas were set against experiments, mostly for small molecules on silicon and metals, r²SCAN+rVV10 was off by 0.38 eV on average (70% of their mean size), and too low in 16. On the same structures the error was 0.30 eV (55%) in rev-vdW-DF2, 0.28 eV (51%) in RPBE. The methods' agreement is therefore also counted without them."}], "members": [{"member": "bare Al(111)", "note": "No saddle was found.", "r²SCAN+rVV10": 0.92, "rev-vdW-DF2": 0.9, "RPBE": 0.09}, {"member": "bare Co(0001)", "note": "No path was found."}, {"member": "bare Cu(111)", "note": "No saddle was found.", "r²SCAN+rVV10": 1.32, "rev-vdW-DF2": 0.97, "RPBE": 0.0}, {"member": "bare Ir(111)", "r²SCAN+rVV10": 2.41, "rev-vdW-DF2": 1.98, "RPBE": 0.68}, {"member": "bare Mo(110)", "note": "Its own record lists a doubt. It counts from a metastable form of the surface, which other members may not.", "r²SCAN+rVV10": 2.76, "rev-vdW-DF2": 2.47, "RPBE": 1.32}, {"member": "bare Rh(111)", "note": "Its own record lists a doubt.", "r²SCAN+rVV10": 2.58, "rev-vdW-DF2": 2.2, "RPBE": 0.78}, {"member": "bare Ta(110)", "note": "No saddle was found. Its own record lists a doubt. It counts from a metastable form of the surface, which other members may not.", "r²SCAN+rVV10": 3.29, "rev-vdW-DF2": 2.73, "RPBE": 1.76}, {"member": "bare W(110)", "note": "Its own record lists a doubt. It counts from a metastable form of the surface, which other members may not.", "r²SCAN+rVV10": 2.79, "rev-vdW-DF2": 2.4, "RPBE": 1.24}], "agreement": {"margin": 0.03, "rev-vdW-DF2 against r²SCAN+rVV10": {"on_each_member's_sign": {"agree": 7, "disagree": 0}, "on_each_pair's_order": {"agree": 20, "disagree": 0, "too_close_to_tell": 1}, "mean_difference": -0.346, "mean_absolute_difference_as_percent_of_the_mean_size": 15.1, "mean_absolute_difference_in_changes_between_members_as_percent_of_their_mean_size": 18.7}, "RPBE against r²SCAN+rVV10": {"on_each_member's_sign": {"agree": 6, "disagree": 0, "too_close_to_tell": 1}, "on_each_pair's_order": {"agree": 19, "disagree": 1, "too_close_to_tell": 1}, "mean_difference": -1.46, "mean_absolute_difference_as_percent_of_the_mean_size": 63.5, "mean_absolute_difference_in_changes_between_members_as_percent_of_their_mean_size": 36.9}}}, {"quantity": "the reaction energy, in eV", "methods_and_checks": [{"for": ["bare Al(111)", "bare Cu(111)", "bare Ir(111)", "bare Mo(110)", "bare Ta(110)", "bare W(110)"], "about": "Plane-wave PAW DFT on slabs in the DFT code, with no zero-point terms. A learned potential proposed the structures, r²SCAN+rVV10 converged them, and any other method is a single point on those. This sort of step hasn't been checked against measurements. Where 17 of our saddles' energies from the gas were set against experiments, mostly for small molecules on silicon and metals, r²SCAN+rVV10 was off by 0.38 eV on average (70% of their mean size), and too low in 16. On the same structures the error was 0.30 eV (55%) in rev-vdW-DF2, 0.28 eV (51%) in RPBE. RPBE has no dispersion term, so can put a state that dispersion binds, as it does a large adsorbed molecule, far too high. The methods' agreement is therefore also counted without it."}, {"for": ["bare Co(0001)", "bare Rh(111)"], "about": "Plane-wave PAW DFT on slabs in the DFT code, with no zero-point terms. A learned potential proposed the structures, r²SCAN+rVV10 converged them, and any other method is a single point on those. This sort of step hasn't been checked against measurements. Where 17 of our saddles' energies from the gas were set against experiments, mostly for small molecules on silicon and metals, r²SCAN+rVV10 was off by 0.38 eV on average (70% of their mean size), and too low in 16. On the same structures the error was 0.30 eV (55%) in rev-vdW-DF2, 0.28 eV (51%) in RPBE. The methods' agreement is therefore also counted without them."}], "members": [{"member": "bare Al(111)", "r²SCAN+rVV10": 0.47, "rev-vdW-DF2": 0.53, "RPBE": -0.23}, {"member": "bare Co(0001)", "r²SCAN+rVV10": 1.89, "rev-vdW-DF2": 1.56, "RPBE": 0.36}, {"member": "bare Cu(111)", "r²SCAN+rVV10": 1.2, "rev-vdW-DF2": 0.79, "RPBE": -0.3}, {"member": "bare Ir(111)", "r²SCAN+rVV10": 2.35, "rev-vdW-DF2": 1.87, "RPBE": 0.43}, {"member": "bare Mo(110)", "note": "Its own record lists a doubt. It counts from a metastable form of the surface, which other members may not.", "r²SCAN+rVV10": 2.76, "rev-vdW-DF2": 2.47, "RPBE": 1.32}, {"member": "bare Rh(111)", "note": "Its own record lists a doubt.", "r²SCAN+rVV10": 2.58, "rev-vdW-DF2": 2.2, "RPBE": 0.78}, {"member": "bare Ta(110)", "note": "Its own record lists a doubt. It counts from a metastable form of the surface, which other members may not.", "r²SCAN+rVV10": 3.29, "rev-vdW-DF2": 2.73, "RPBE": 1.76}, {"member": "bare W(110)", "note": "Its own record lists a doubt. It counts from a metastable form of the surface, which other members may not.", "r²SCAN+rVV10": 2.79, "rev-vdW-DF2": 2.4, "RPBE": 1.24}], "agreement": {"margin": 0.03, "rev-vdW-DF2 against r²SCAN+rVV10": {"on_each_member's_sign": {"agree": 8, "disagree": 0}, "on_each_pair's_order": {"agree": 27, "disagree": 0, "too_close_to_tell": 1}, "mean_difference": -0.347, "mean_absolute_difference_as_percent_of_the_mean_size": 16.7, "mean_absolute_difference_in_changes_between_members_as_percent_of_their_mean_size": 18.1}, "RPBE against r²SCAN+rVV10": {"on_each_member's_sign": {"agree": 6, "disagree": 2}, "on_each_pair's_order": {"agree": 26, "disagree": 1, "too_close_to_tell": 1}, "mean_difference": -1.5, "mean_absolute_difference_as_percent_of_the_mean_size": 69.1, "mean_absolute_difference_in_changes_between_members_as_percent_of_their_mean_size": 34.4}}}]}